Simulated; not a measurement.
{"formula": "YPaS4", "space_group": "C2/m", "property": "spin–orbit splittings at the band edges", "method": {"name": "r²SCAN with spin–orbit coupling", "program": "dft", "known_error": "In our tests on 11 semiconductors with no atom heavier than tellurium, r²SCAN's split-off energies were typically 5% under the measured ones (in Carrier and Wei, arXiv:cond-mat/0403409), while its gaps are usually too narrow, and its spin splittings have had only one test against measurement (Sakano et al., arXiv:1205.3005)."}, "notes": ["The bands, and so the gap, were made self-consistent with spin–orbit coupling, with no atom moved.", "The crystal has an inversion, which with time reversal keeps every level twofold, so no band's spins are split.", "Coordinates of k are in the reciprocal axes of the conventional cell.", "The remaining notes are on the crystal's structure and ground state.", "Few compounds of Pa have been made, so a missing competing phase is likelier than usual.", "The gap in r²SCAN+rVV10 is typically 20 to 30% too narrow, by our tests.", "With spin–orbit coupling a gap in r²SCAN+rVV10 is usually too narrow, so it needn't be nearer the real one than the gap without."], "structure": {"cell": {"a": 13.588, "b": 4.046, "c": 6.868, "beta": 121.12}, "sites": [["Y", "2a", 0, 0, 0], ["Pa", "2d", 0, 0.5, 0.5], ["S", "4i", 0.1202, 0, 0.7772], ["S", "4i", 0.3824, 0, 0.7013]], "relaxed_in": "r²SCAN+rVV10", "starting_structure": "a calculated one from the Alexandria database"}, "values": {"r²SCAN_gap_without_the_coupling_eV": 1.62, "r²SCAN_gap_with_the_coupling_eV": 1.45, "valence_top_at": "zone-boundary point k = (1, 0, −0.5)", "conduction_bottom_at": "zone-boundary point k = (0.5, 0.5, 0)", "valence_spin_splitting_meV": 0, "valence_spin_splitting_coefficient_α_eV_Å": 0, "conduction_spin_splitting_meV": 0, "conduction_spin_splitting_coefficient_α_eV_Å": 0}, "ground_state": {"method": "r²SCAN+rVV10", "program": "dft", "energy_above_hull_meV_per_atom": 53, "magnetic_order": "none"}, "notes_on_the_results": {"notes": ["Without the coupling, neither edge is a threefold level that lies clear of the other bands, so no split-off energy is given."]}, "run_times": {"this_property": ["r²SCAN single point, 2 runs (6 atoms): 9 s (60 k-points) and 20 s (240 k-points) on 4 vCPUs (Intel Xeon).", "r²SCAN single point with band energies, 3 runs (6 atoms, 60 k-points): from 13 s (bands at 17 k-points) to 22 s (bands at 126 k-points) on 4 vCPUs (Intel Xeon), summing to 49 s.", "r²SCAN+SOC single point with band energies (6 atoms, 60 k-points, with a search for the band edges over many further k-points): 14 s on 16 vCPUs (Intel Xeon).", "Together these used 8.9 vCPU-minutes."]}}